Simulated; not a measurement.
{"formula": "Mg2CdS3", "space_group": "Fdd2", "property": "point defect", "of": {"defect": "S on Cd's site"}, "method": {"name": "r²SCAN supercell at one k-point, searched from several starting structures in PBEsol, corrected for its size, and set against HSE06's band edges", "program": "VASP 6.6.1, with our DFT code for the band edges and the permittivity, and pydefect 0.10.1 for the correction"}, "notes": ["Charges from +4 to −2 were calculated, in a supercell of 72 atoms whose images lie 11.5 Å apart. There, at one mean-value k-point, away from Γ, VASP relaxed 30 defect structures with PBEsol, and then, with r²SCAN, the best at each charge that the defect held. A relaxation stops, often at its first step in the second functional, once it is predicted to gain under 4 meV more in the first or 8 meV in the second, and that gain is counted. One that runs out of steps may have up to 50 meV left. The size correction (after Kumagai and Oba) uses a static permittivity of 7.0 to 7.1 by axis.", "The remaining notes are on the crystal's structure and ground state.", "The gap in r²SCAN is typically 20 to 30% too narrow, by our tests."], "caution": "Some of these results are doubtful; see the notes after them.", "structure": {"cell": {"a": 8.102, "b": 24.308, "c": 11.464}, "sites": [["Mg", "8a", 0, 0, 0], ["Mg", "8a", 0, 0, 0.4994], ["Mg", "16b", 0.0008, 0.166, 0.4989], ["Cd", "16b", 0.0007, 0.3319, 0.4992], ["S", "16b", 0.0003, 0.2464, 0.3703], ["S", "16b", 0.0077, 0.0814, 0.8751], ["S", "16b", 0.0073, 0.4171, 0.8775]], "relaxed_in": "r²SCAN", "starting_structure": "a calculated one from the Alexandria database"}, "values": {"host_band_gap_eV": 3.57, "stable_charges": [2, 1, 0, -1, -2], "transition_levels": [{"charges": "+2/+1", "above_valence_band_eV": 0.4, "below_conduction_band_eV": 3.17}, {"charges": "+1/0", "above_valence_band_eV": 1.1, "below_conduction_band_eV": 2.48}, {"charges": "0/-1", "above_valence_band_eV": 2.31, "below_conduction_band_eV": 1.26}, {"charges": "-1/-2", "above_valence_band_eV": 2.45, "below_conduction_band_eV": 1.12}], "formation_energy_with_fermi_level_at_valence_band_top_eV": {"+3": 0.95, "+2": 0.67, "+1": 1.07, "0": 2.16, "-1": 4.48, "-2": 6.93}, "formation_energy_with_fermi_level_in_mid_gap_eV": 2.16, "growth_for_these_energies": {"favours_the_defect": "most", "chemical_potentials_from_elements_at_0_K_eV": {"S": 0.0, "Cd": -1.62}, "in_equilibrium_with": ["the phases into which the crystal would decompose, in its place", "elemental S", "solid CdS from the Materials Project"]}, "opposite_growth": {"chemical_potentials_from_elements_at_0_K_eV": {"S": -1.62, "Cd": 0.0}, "in_equilibrium_with": ["the phases into which the crystal would decompose, in its place", "elemental Cd", "solid CdS from the Materials Project"], "adds_to_formation_energy_eV": 3.24}, "unpaired_electrons": {"+2": 0, "+1": 1, "0": 0, "-1": 1, "-2": 0}, "capture_of_a_carrier": {"charge_before": -1, "captures": "hole", "zero_phonon_line_eV": 2.31, "relaxation_energy_eV": 1.05, "mean_phonon_energy_meV": 20, "huang_rhys_factor": 52.7, "classical_barrier_to_nonradiative_capture_eV": 0.38, "emission_peak_if_radiative_eV": 1.26, "emission_width_at_300_K_eV": 0.56}}, "ground_state": {"method": "r²SCAN", "program": "our DFT code", "energy_above_hull_meV_per_atom": 21, "magnetic_order": "none"}, "notes_on_the_results": {"notes": ["Aligned by the mean electrostatic potential, HSE06's valence-band top lies 0.42 eV below r²SCAN's, and its conduction-band bottom 0.08 eV above r²SCAN's, whose gap is 3.07 eV with the supercell's settings. Unless it is said below, a deep level stays put while those edges move, so its depth changes by that edge's shift.", "At a charge of +2, it has 4 S at 2.08 to 2.67 Å, where Cd had 4 S at 2.55 Å. At a charge of +1, with one unpaired electron and 86% of the atoms' spin on three S, it has 2 S at 2.11 Å, where Cd had 4 S at 2.55 Å (of which 2 S are now 2.94 to 2.99 Å away), and lies 0.5 Å off the site. At a charge of 0, it has 3 S at 2.22 to 2.71 Å, where Cd had 4 S at 2.55 Å (of which 1 S is now 3.44 Å away), and lies 0.9 Å off the site. At a charge of −1, with one unpaired electron and 57% of the atoms' spin on one S, it has 1 S at 2.11 Å, where Cd had 4 S at 2.55 Å (of which 3 S are now 2.85 to 3.59 Å away), and lies 1.2 Å off the site. At a charge of −2, it has 1 S at 2.14 Å and 2 Mg at 2.52 Å, where Cd had 4 S at 2.55 Å (of which 3 S are now 3.03 to 3.80 Å away), and lies 1.8 Å off the site, and one S atom has moved 1.0 Å away from the defect's site.", "These energies put the crystal 21 meV per atom above its competing phases of other formulas, which is within the functional's error, so it is taken as level with them, which narrows the chemical potentials' range or fixes them.", "At a charge of −1 the defect can capture a hole from the valence-band top, which frees 2.31 eV. The atoms then move, by 6.6 amu^½ Å in mass-weighted distance, and give 1.05 eV to phonons, so the emission peaks at 1.26 eV. Of that relaxation, 0.14 eV is the correction for the cell's size, mostly for the ions' polarisation beyond it. The motion and its forces are only those within the cell. By the forces that set off that motion, the phonons' mean energy is 20 meV, and so the Huang–Rhys factor is 53. That makes the band 0.34 eV wide at half its height in the cold, and 0.56 eV at 300 K. The two states' parabolas cross 0.38 eV up, which is the classical barrier to capture without light. Any error in HSE06's gap passes into these energies. Stiff modes rule the phonons' mean energy, so the Huang–Rhys factor is a lower bound. In our tests in GaN, this method's emission peaks were 0.15 to 0.9 eV too low.", "With the Fermi level at the valence-band top, the formation energy is 2.70 eV at a charge of +4. By these runs that charge is never stable, and in a larger cell the defect may not keep it.", "With the Fermi level less than 0.11 eV below the conduction-band bottom its energy is below zero, so it would form until it had pushed the Fermi level back.", "At a charge of +3, where it isn't stable, the last carriers may be the band's own, which only so small a cell holds near the defect. The size correction reaches 2.1 eV, so the energy at a charge of +3 is less sure. The level (+2/+1) lies inside r²SCAN's own valence band, and would leave the gap if it moved with that edge to HSE06's. The charge −1 is stable by only 0.07 eV, which is within this method's error, so it may not be stable at all. Only the nearest neighbours are listed, so longer bonds may be left out. HSE06 often makes so wide a gap too narrow, by a few tenths of an eV or, in the widest, by over 2 eV, so levels may lie further from one edge or both than is given, and one just inside the true gap may be missed. The edges' error also passes into the formation energies of charged states, and of those with a shallow or localised carrier."], "on_the_method": {"known_error": "This sort of defect wasn't checked systematically, but donors' levels deeper than 0.1 eV were 0.4 eV from measured ones on average, and anion vacancies' 0.6 eV; formation energies were 0.5 eV off for Schottky and Frenkel pairs, nearly all in halides, and a like calculation of neutral oxygen vacancies was 0.8 eV off."}}, "run_times": {"this_property": ["Our DFT code, r²SCAN single point (24 atoms, 25 k-points): 18 s on 4 vCPUs (Intel Xeon 6975P-C).", "Our DFT code, HSE06 single point (24 atoms, 15 k-points): 1.9 min on 16 vCPUs (Intel Xeon).", "Our DFT code, r²SCAN single point with band energies (24 atoms, 32 k-points, bands at 4 k-points): 29 s on 4 vCPUs (Intel Xeon 6975P-C).", "Our DFT code, r²SCAN DFPT Γ-point phonons, permittivity and Born charges with their ground state (24 atoms, 25 k-points, further k-points of its own for the field's response): 98 s on 16 vCPUs (AMD EPYC).", "pydefect, finite-size charge corrections, 31 runs: 2 to 4 s each on 4 vCPUs, summing to 79 s.", "Its runs, timed or not, include those on the perfect crystal, and any on an element, but not those behind its hull of competing phases."]}}